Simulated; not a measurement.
{"fragment": "SiH2CH3", "formula": "SiCH5", "covered_by": "F*, 12 in the cell, or 12.3 a nm²", "face": "CsCl-type RuSi(110)", "about": "Part of a network of reactions for the thermal atomic layer deposition of RuSi on itself. The slab was cut from the crystal at rev-vdW-DF2's lattice (a = 2.931 Å), and is 6.3 Å thick, with its lowest 50% of atoms held and Ru and Si outermost. In rev-vdW-DF2 it had the lowest surface energy of 8 endings of 5 low-index faces that aren't polar, each in its smallest cell, at chemical potentials midway between those of the film's equilibria with its two neighbouring solids. In rev-vdW-DF2's tests of this slab with Cl, CO and an adatom, a finer k-mesh than the energies' moved an energy of adsorption by up to 0.03 eV (1.5%), a wider cell (where the site was the same) by 0.02 eV (1.1%), and more held layers by 0.04 eV (2.2%), where the percentages are of those energies' mean size. The film is taken to be this form of the crystal, though it may grow in another, or be amorphous.", "method": "Plane-wave PAW DFT in our DFT code. rev-vdW-DF2 made the structures and vibrations, from starts that learned potentials proposed, and r²SCAN+rVV10, optB88-vdW and RPBE are single points on those structures. optB88-vdW is close kin to rev-vdW-DF2, so their agreement shows little. RPBE has no dispersion, so it binds large fragments too weakly, to the slab and to each other. A star marks what is adsorbed. Energies are electronic, with no zero-point energy unless they say so. PET-MAD ran with D3 dispersion. The slab is Ru32Si32, with its lowest 32 atoms held, in a cell of 0.97 nm² by 25 Å, with a dipole correction. Its k-mesh is 2×2 shifted for structures and 3×3 for energies, which are extrapolated from a Gaussian smearing of 0.2 eV. Each energy had a search for lower electronic states. rev-vdW-DF2's also tested for a magnet, and the other methods have spin only where it found one. In a bond or a structure the slab's atoms are marked (s) and the layer's (l), and z is from the slab's highest atom under the layer alone. Atoms count as bonded within 1.22 times the sum of their covalent radii plus 0.1 Å, and hollows of different stacking aren't told apart. Wavenumbers are with the slab held still, so by the reduced mass the stretch of a bond to one of its atoms is too low, by up to about half where that atom is much the lighter. The layer is held still too, so the stretch of a heavy atom's bond to one of its light atoms can be several times too low. The layer's copies are spectators, and whatever the equation names is added to them. Every structure has that same count, which stay whole on the slab but are arranged anew, and its energy is taken against the layer alone, as its own search arranged it, which needn't be the lowest way. What is added can squeeze the spectators into the rest of a small cell, which can cost more than on a wide face at this coverage. Only a metal atom that is added, bare or in a complex, may bond to spectators, and not if one of its ligands is their like. Any other bond to one counts as another species, and so as another step. Whether such a layer would form, or last at a process's temperature, isn't tested here.", "the_layer_alone_in_rev-vdW-DF2": {"copies_by_their_bonds": {"F to 1 Si": 10, "F to 1 Ru and 1 Si": 2}, "it_rebuilds_the_face": "It moves atoms of the slab by up to about 1.7 Å."}, "known_errors": ["Against 9 binding energies of H, O and small molecules on Ru, Rh and Ir, derived from measurements, the mean absolute error was 0.33 eV (29% of the mean size) in rev-vdW-DF2, 0.49 (43%) in r²SCAN+rVV10, 0.33 (29%) in optB88-vdW and 0.29 (25%) in RPBE. In rev-vdW-DF2, all of them were too strong. RPBE's error is mostly that of NH₃ and two alkanes, which it binds too weakly or not at all. In rev-vdW-DF2, 7 differences between them of over 0.2 eV (0.61 on average) were 25% off, and 100% had the right sign. So rev-vdW-DF2 missed our pass mark (0.2 eV and 25%, with differences under 50% off and 85% right in sign). Trends between faces are barely tested. No measured case had a halogen, a precursor or a large ligand, or was on Mo or a compound.", "That check is of clean faces. Among spectators only two values were checked, water's binding among O on Ru and CO's barrier to burning among O on Rh (with 0.44 of a layer, against the measured 0.5), and the mean absolute error was 0.18 eV (20% of the mean size) in rev-vdW-DF2, 0.33 (37%) in r²SCAN+rVV10, 0.18 (21%) in optB88-vdW and 0.27 (30%) in RPBE. These are too few for a pass.", "A lower arrangement may exist. A fragment that is no step's reactant has seldom had such a start.", "Of 161 random states and tops on covered faces, a search twice as long from another seed found one lower by over 0.1 eV for 29 (18%), by 1.12 eV at most, and only a higher one for 25. It found one for 1 of the 2 that had none.", "In 14 random cases with no spin in the narrower cells, VASP's r²SCAN+rVV10 gave the saddles' heights over their two ends within 0.008 eV of this program's on average (1.0% of their mean size), and 0.04 eV at worst."], "search": "The learned potential PET-MAD relaxed 128 starts, and then 64 changes to the lowest. Some were set aside, as a spectator rose out of contact with the slab (35 starts); it bonded to a spectator (27 starts); one of the slab's atoms left its site (9 starts); it broke up (5 starts). Another learned potential relaxed the lowest again. DFT relaxed 4 of the proposed structures.", "reaction": "CH4(g) + SiH4(g) → SiH2CH3* + 1.5 H2(g)", "its_energy_eV": {"covered": {"r²SCAN+rVV10": -1.23, "optB88-vdW": -1.14, "RPBE": -0.08, "signs": "agree"}, "clean": {"rev-vdW-DF2": -1.16, "r²SCAN+rVV10": -1.26, "optB88-vdW": -1.04, "RPBE": -0.43}}, "rise_from_the_clean_face_eV": {"r²SCAN+rVV10": 0.03, "optB88-vdW": -0.1, "RPBE": 0.35, "signs": "differ, but only by RPBE's"}, "in_rev-vdW-DF2": {"bonded": "Si to 2 Ru and 1 Si; H to 1 Ru", "bonded_on_the_clean_face": "Si to 2 Ru; H to 1 Ru", "bonds_to_the_slab_Å": {"Si5–Ru(s)": [2.45, 2.67], "Si5–Si(s)": [2.93], "H7–Ru(s)": [1.71]}, "own_bonds_Å": {"C1–H2": 1.09, "C1–H3": 1.1, "C1–H4": 1.1, "C1–Si5": 1.88, "Si5–H6": 1.48, "Si5–H7": 1.74}, "bader_charge_e": 0.37, "bader_charges_e": {"C1": -0.74, "H2": 0.03, "H3": 0.07, "H4": 0.05, "Si5": 1.95, "H6": -0.59, "H7": -0.4}, "work_function_eV": {"the_layer_alone": 6.71, "with_it": 6.31}, "wavenumbers_cm-1": "127 151 162 188 212 273 466 567 690 729 767 907 1087 1243 1392 1400 1648 2195 2964 3037 3065", "to_the_nearest_spectators_Å": ["H3–F(l) 2.37", "H2–F(l) 2.52", "H2–F(l) 2.54"], "structure_Å": "C1 0.00 0.00 1.87; H2 -0.43 0.95 1.54; H3 -0.82 -0.70 2.07; H4 0.54 0.19 2.81; Si5 1.26 -0.76 0.71; H6 2.29 -1.38 1.58; H7 0.53 -2.29 0.30; Si(s) -0.28 0.35 -1.53; Ru(s) 2.13 0.17 -1.39; Ru(s) 0.53 -2.22 -1.40; F(l) -2.22 -2.15 0.83; F(l) -2.80 0.56 0.78; F(l) -2.21 2.75 1.78"}, "doubts": ["Some of these results are doubtful; see the notes after them."], "notes_on_the_results": {"doubts": ["SiH2CH3*, with the layer, moves an atom of the slab by about 2.11 Å, so it doesn't simply lie on the face as that was cut.", "In rev-vdW-DF2 1 of 4 starts of SiH2CH3* didn't stay as they were. The lowest of those moved an atom of the surface by 2.3 Å, 0.05 eV above the given state."]}, "run_times": ["a search for a fragment's layers with the learned potential PET-MAD (84 atoms): 1,757 s on 16 vCPUs (AMD EPYC).", "anneals by molecular dynamics, and relaxations with a learned potential, and not DFT (76 atoms): 115 s on one shared H100.", "relaxations with a learned potential, and not DFT, 2 runs (76 to 83 atoms): 1 to 3 s each on one shared H100.", "rev-vdW-DF2 relaxation of a slab in our DFT code, 9 runs (76 to 83 atoms): 64 to 205 s each on 16 vCPUs (AMD EPYC, Intel Xeon).", "rev-vdW-DF2 single point on a slab in our DFT code, with a search for lower electronic states, 6 runs (76 to 83 atoms): 35 to 651 s each on 16 vCPUs (AMD EPYC, Intel Xeon).", "a search for a fragment's poses with the learned potential PET-MAD (71 atoms): 191 s on 16 vCPUs (AMD EPYC).", "a search for a fragment's poses among spectators with the learned potential PET-MAD (83 atoms): 643 s on 16 vCPUs (AMD EPYC).", "r²SCAN+rVV10 single point on a slab in our DFT code, with a search for lower electronic states, 3 runs (76 to 83 atoms): 125 to 281 s each on 16 vCPUs (AMD EPYC, Intel Xeon).", "optB88-vdW single point on a slab in our DFT code, with a search for lower electronic states, 3 runs (76 to 83 atoms): 46 to 61 s each on 16 vCPUs (Intel Xeon).", "RPBE single point on a slab in our DFT code, with a search for lower electronic states, 3 runs (76 to 83 atoms): 21 to 45 s each on 16 vCPUs (AMD EPYC, Intel Xeon).", "rev-vdW-DF2 force constants of an adsorbate by finite differences in our DFT code, 2 runs (83 atoms): 252 to 601 s each on 16 vCPUs (Intel Xeon)."]}